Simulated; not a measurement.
{"formula": "RbLiO", "space_group": "Pnma", "property": "relaxed structure and formation energy", "method": {"name": "r²SCAN", "program": "dft", "known_error": "On oxides and halides in our tests, it missed measured formation enthalpies by 0.07 eV per atom and volumes by 1% on average. Its competing phases and elements may have used any of our builds. Put on one zero, their energies agreed within 0.13 meV per atom in nine of ten, but about one magnetic run in fifty ended in another state."}, "notes": ["A learned potential took the relaxation's first steps, and DFT finished it. No distortion of lower symmetry was looked for, except any that an order of spins or orbitals brings, so the crystal may be unstable against one.", "The hull is built from a list of measured and predicted phases of these elements, in the same method. Most of those were relaxed by a learned potential and then loosely by DFT, which in a few left the potential's cell as it was.", "The formation energy is relative to bcc Rb, bcc Li and O₂ molecules.", "The gap in r²SCAN is typically 20 to 30% too narrow, by our tests."], "structure": {"cell": {"a": 6.525, "b": 3.494, "c": 8.88}, "sites": [["Rb", "4c", 0.0027, 0.25, 0.1789], ["Li", "4c", 0.3977, 0.25, 0.0023], ["O", "4c", 0.187, 0.25, 0.5478]], "relaxed_in": "r²SCAN", "before_relaxation": {"source": "a measured one from the Crystallography Open Database", "space_group": "Pnma", "cell": {"a": 6.568, "b": 3.518, "c": 8.888}, "sites": [["Rb", "4c", 0.0038, 0.25, 0.1797], ["Li", "4c", 0.3957, 0.25, 0.0022], ["O", "4c", 0.1879, 0.25, 0.5478]]}}, "values": {"formation_energy_eV_per_atom": -1.521, "energy_above_hull_meV_per_atom": 0, "cohesive_energy_eV_per_atom": 3.24, "band_gap_eV": 3.0, "gap_is_direct": false, "least_direct_gap_eV": 3.04, "density_g_per_cm3": 3.56, "volume_Å3_per_atom": 16.87, "magnetic_order": "none", "dimensions_of_bonding": 3, "is_polar": false, "nearest_neighbours_Å": {"Li–O": 1.88, "Rb–O": 2.88}, "neighbours": {"Rb": "5 O (1 at 2.88, 2 at 2.92 and 2 at 3.24 Å) and 2 Li at 2.91 and 3.02 Å [1 more O at 3.49 Å]", "Li": "3 O (2 at 1.88 and 1 at 1.94 Å) [LiO₃, with angles of 110 and 137°]", "O": "3 Li (2 at 1.88 and 1 at 1.94 Å) and 5 Rb (1 at 2.88, 2 at 2.92 and 2 at 3.24 Å)"}, "shortest_distances_of_other_pairs_Å": {"Li–Li": 2.2, "Rb–Rb": 3.49}, "lowest_mixture_of_other_formulas": [{"formula": "Li2O", "space_group": "Fm-3m", "share_of_atoms": 0.5, "formation_energy_eV_per_atom": -1.982, "structure_is_from": "the Materials Project"}, {"formula": "Rb2O", "space_group": "Fm-3m", "share_of_atoms": 0.5, "formation_energy_eV_per_atom": -1.059, "structure_is_from": "the Materials Project"}], "energy_above_that_mixture_meV_per_atom": 0}, "measured": ["Measured at an unlisted temperature: a = 6.568 Å, b = 3.518 Å and c = 8.888 Å (Sabrowsky and Vogt, Zeitschrift für anorganische und allgemeine Chemie 553, 226, 1987; COD 1539138). The relaxed volume is 1.4% smaller. In the measured cell, the relaxed fractional coordinates put every atom within 0.02 Å of its measured place.", "Measured: volume 17.11 Å³/atom (diffraction)."], "notes_on_the_results": {"notes": ["Through its 3 O, Li shares edges with 2 Li, and corners with 2 Li (Li–O–Li 137°). That count leaves out Rb.", "Another structure of this formula, one built by analogy in space group Cmce, lies 2 meV per atom below the crystal, which counts as a tie, and its volume is about 4% smaller.", "The relaxed crystal is itself among the listed phases, one from the Materials Project, and the Materials Project or the COD lists a sample in its space group.", "No moments survive from a start with parallel spins.", "The band gap is indirect, from a point near k = (0, 0.07, 0.33) to Γ. At their nearest, the two edges' k-points lie 0.27 Å⁻¹ apart. The least direct gap lies at Γ. Here k is in the reciprocal axes of the conventional cell."]}, "run_times": {"relaxation_and_ground_state": ["r²SCAN single point, 2 runs (12 atoms): 11 s (48 k-points, spin-polarised) and 14 s (192 k-points) on 4 vCPUs (AMD EPYC).", "r²SCAN relaxation (12 atoms, 48 k-points, 6 steps): 11 s on 4 vCPUs (AMD EPYC).", "r²SCAN single point with band energies (12 atoms, 48 k-points, bands at 91 k-points): 9 s on 16 vCPUs (AMD EPYC).", "r²SCAN single point with band energies, 2 runs (12 atoms, 48 k-points): 5 s (bands at 25 k-points) and 7 s (bands at 7 k-points) on 4 vCPUs (AMD EPYC).", "Together these used 5.6 vCPU-minutes."]}}